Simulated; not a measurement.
{"formula": "Hf4Ni2SbAs", "space_group": "Pm", "property": "Mössbauer parameters", "of": {"nucleus": "121Sb"}, "method": {"name": "r²SCAN", "program": "dft", "known_error": "In our tests its isomer shifts missed 16 measured ones by 0.5 mm/s on average, and its quadrupole couplings missed 83 measured ones of various elements, three of them Sb's, by 10% in the median."}, "notes": ["The parameters are for atoms at rest. Velocities are for the γ ray of 37.13 keV. The coupling is eQVzz, for the ground level's tabulated quadrupole moment Q of −543 mb (Stone, IAEA, INDC(NDS)-0833, 2021).", "The isomer shift is against InSb, from the density at the nucleus by a straight line that is fitted to the measured shifts of 16 sites. In our tests that line put InSb itself at +0.47 mm/s, and not at zero. How well it ranks similar crystals hasn't been tested.", "Spin–orbit coupling is left out, which can move the gradients at and beside Hf and Sb. In our tests it moved some heavy elements' by next to nothing, and Bi's in Bi₂Se₃ by over half."], "structure": {"cell": {"a": 5.391, "b": 3.703, "c": 7.675, "beta": 109.02}, "sites": [["Hf", "1a", 0, 0, 0], ["Hf", "1a", 0.4737, 0, 0.4988], ["Hf", "1b", 0.0845, 0.5, 0.6694], ["Hf", "1b", 0.5192, 0.5, 0.1219], ["Ni", "1a", 0.4153, 0, 0.8658], ["Ni", "1b", 0.1553, 0.5, 0.2725], ["Sb", "1a", 0.9019, 0, 0.3613], ["As", "1b", 0.6442, 0.5, 0.7803]], "relaxed_in": "r²SCAN", "starting_structure": "a calculated one from the Open Quantum Materials Database"}, "values": {"sites": {"Sb": {"isomer_shift_mm_per_s": 2.45, "quadrupole_coupling_mm_per_s": -0.94, "Vzz_1e21_V_per_m2": 2.14, "asymmetry": 0.07, "Vzz_axis": "along c"}}}, "ground_state": {"method": "r²SCAN", "program": "dft", "energy_above_hull_meV_per_atom": 31, "magnetic_order": "none"}, "notes_on_the_results": {"notes": ["By Löwdin's projections, Sb's valence shell holds 1.45 s and 3.80 p electrons, of which the p orbital along the axis of Vzz holds 1.27 electrons, and the two across it 1.26 each on average. These counts move charge from anions to cations, so they compare only between sites with like neighbours, and to about 0.03 electron. In our tests an imbalance of under 0.2 electron followed the gradient poorly. In a few test crystals an s electron was worth about −19 mm/s of shift, and a p electron +1."]}, "run_times": {"this_property": ["r²SCAN single point with electric field gradients, 2 runs (8 atoms): 69 s (1,260 k-points) and 2.2 min (2,574 k-points) on 16 vCPUs (AMD EPYC).", "r²SCAN single point (8 atoms, 630 k-points): 72 s on 16 vCPUs (AMD EPYC).", "Together these used 73 vCPU-minutes."]}}